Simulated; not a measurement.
{"formula": "Ti5MnCo6", "space_group": "Cmmm", "property": "orbital make-up of the electronic states", "method": {"name": "r²SCAN, with Löwdin's projections of the states", "program": "our DFT code", "known_error": "In our tests on 61 crystals, our DFT code and VASP agreed within 0.05 eV on a centre and 1 point on a share nine times in ten, but another choice of orbitals often changes a share by 10 to 60% of itself, and typically moves a centre by 0.1 eV, or by 0.3 for an early metal's d and 0.7 for a metal's p."}, "notes": ["Our DFT code projects the states on free atoms' orbitals, made orthogonal by Löwdin's method, and our own script averages over energy, so counts and shares are approximate.", "A shell's centre is the mean energy of the middle 80% of its filled states, over all its element's atoms, and its marks are the means around their 10% and 90% points. Its count includes its share of the bonds, so a formally empty shell has one too.", "Energies are from the Fermi level, and states are counted down to −12 eV, or −17 for Ti 3d. A shell may have gaps between its marks, so its centre is a mean and needn't be a level. Weight in a distant band can pull a mark far out, and the centre too.", "Densities of states are of both spins, and are converged to about 5%, except beside narrow peaks and in dips. Those at the Fermi level are averaged over about 0.1 eV, so beside a steep edge they take in its tail.", "The rest of the states lies in shells that aren't named, such as most elements' outer s, or in no orbital, as between the atoms. Most metals' empty p shells aren't projected on, so their neighbours' counts and shares take in part of that weight.", "The remaining notes are on the crystal's structure and ground state.", "r²SCAN puts the magnetic metals Cr, Fe and Co too low in energy beside many of their compounds, so one that has been made can seem unstable, most of all where that element is among its competing phases.", "r²SCAN can give a metal moments that are too large, or that the real one lacks, and can choose the wrong order."], "values": {"filled_shells": {"Ti 3d": {"electrons_per_atom": 2.9, "centre_eV": -2.4, "lower_mark_eV": -4.2, "upper_mark_eV": -0.6}, "Mn 3d": {"electrons_per_atom": 5.6, "centre_eV": -2.76, "lower_mark_eV": -4.4, "upper_mark_eV": -1.3}, "Co 3d": {"electrons_per_atom": 7.8, "centre_eV": -2.55, "lower_mark_eV": -4.0, "upper_mark_eV": -1.3}}, "states_at_the_fermi_level_per_eV_per_atom": 0.46, "mean_states_per_eV_per_atom_in_ranges_from_the_fermi_level": {"−1.5 to 0 eV": 0.77, "−0.3 to 0 eV": 0.45, "0 to 0.3 eV": 0.49, "0 to 1.5 eV": 1.17}, "shares_at_the_fermi_level_percent": {"Ti 3d": 56, "Co 3d": 18, "Mn 3d": 4, "the rest": 22}, "states_at_the_fermi_level_per_eV_per_atom_of_its_element": {"Ti 3d": 0.62, "Mn 3d": 0.22, "Co 3d": 0.16}}, "structure": {"cell": {"a": 4.201, "b": 12.599, "c": 5.938}, "sites": [["Ti", "2a", 0, 0, 0], ["Ti", "4i", 0, 0.3328, 0], ["Ti", "4j", 0, 0.3376, 0.5], ["Mn", "2d", 0, 0, 0.5], ["Co", "4l", 0, 0.5, 0.2456], ["Co", "8n", 0, 0.1686, 0.2501]], "relaxed_in": "r²SCAN", "starting_structure": "a calculated one from the Alexandria database"}, "ground_state": {"method": "r²SCAN", "program": "our DFT code", "energy_above_hull_meV_per_atom": 3, "magnetic_order": "ferromagnetic"}, "notes_on_the_results": {"notes": ["Within 1.5 eV of the Fermi level the density of states, per eV and atom and averaged over about 0.1 eV, is highest (2.62) at +1.30 eV. Within 1.5 eV of the Fermi level it is lowest (0.39) at −0.50 eV."]}, "run_times": {"this_property": ["Our DFT code, r²SCAN single point with density of states (12 atoms, 486 k-points, 3,179-point k-mesh for the density of states, spin-polarised): 87 s on 16 vCPUs (AMD EPYC)."]}}